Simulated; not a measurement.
{"formula": "V13W3", "space_group": "Amm2", "property": "plasma frequency and Fermi velocity", "method": {"name": "r²SCAN", "program": "The DFT code and BoltzTraP2 26.3.1", "known_error": "In our tests on 28 metals, its plasma frequencies missed the measured ones by 13% in the median and were mostly too high, most of all in the magnets Fe and FeSn, at 1.7 and 2.6 times the measured."}, "notes": ["BoltzTraP2 interpolated the bands from 406 irreducible k-points. The sums over the Fermi surface are at 300 K, without spin–orbit coupling. The plasma frequency is Drude's, unscreened. All electrons are taken to have one mean free path λ, which isn't calculated. Correlations that make electrons heavier are left out."], "values": {"plasma_frequency_eV": 6.63, "rms_fermi_velocity_1e5_m_per_s": 4.05, "resistivity_times_mean_free_path_1e-16_ohm_m2": 4.81, "lowest_plasma_frequency_eV": 6.6, "highest_plasma_frequency_eV": 6.67, "resistivity_times_mean_free_path_along_best_axis_1e-16_ohm_m2": 4.8, "resistivity_times_mean_free_path_along_worst_axis_1e-16_ohm_m2": 4.83}, "structure": {"cell": {"a": 6.049, "b": 8.474, "c": 8.589}, "sites": [["V", "2a", 0, 0, 0], ["V", "2a", 0, 0, 0.4932], ["V", "2b", 0.5, 0, 0.4942], ["V", "4c", 0.2485, 0, 0.2491], ["V", "4d", 0, 0.248, 0.2467], ["V", "4e", 0.5, 0.2479, 0.2477], ["V", "8f", 0.2484, 0.2492, 0.4969], ["W", "2b", 0.5, 0, 0.0014], ["W", "4c", 0.2484, 0, 0.7448]], "relaxed_in": "r²SCAN", "starting_structure": "a calculated one from the Alexandria database"}, "ground_state": {"method": "r²SCAN", "program": "dft", "energy_above_hull_meV_per_atom": 15, "magnetic_order": "none"}, "notes_on_the_results": {"notes": ["The plasma frequency is 6.67 eV along b, 6.62 along c and 6.60 along a, with a root mean square of 6.63. On their own k-mesh, these sums have 1.41 states per eV and atom at the Fermi level.", "The resistivity times λ is 4.80 × 10⁻¹⁶ Ω m² along c, 4.82 along b and 4.83 along a, with a harmonic mean of 4.81."]}, "run_times": {"this_property": ["r²SCAN single point with band energies, 5 runs (16 atoms, 200 k-points): from 18 s (bands at 63 k-points) to 67 s (bands at 320 k-points) on 16 vCPUs (AMD EPYC), summing to 3.9 min.", "BoltzTraP2, band interpolation and Boltzmann transport, 3 runs (16 atoms): from 6 s (17 bands, 63 irreducible k-points) to 8 s (18 bands, 406 irreducible k-points) on 4 vCPUs (Intel Xeon), summing to 20 s.", "Together these used 64 vCPU-minutes."]}}